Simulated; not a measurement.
{"formula": "Zr10VBi5", "space_group": "I422", "property": "altermagnetism and spin splitting", "method": {"name": "r²SCAN", "program": "dft", "known_error": "Its classing of a given order agreed with a second analysis for all 137 antiferromagnets in our tests, so it is as sure as the calculated order and structure."}, "notes": ["The values leave out spin–orbit coupling.", "The remaining notes are on the crystal's structure and ground state.", "r²SCAN can give a metal moments that are too large, or that the real one lacks, and can choose the wrong order."], "structure": {"cell": {"a": 11.389, "c": 5.672}, "sites": [["Zr", "4c", 0, 0.5, 0], ["Zr", "16k", 0.0759, 0.2165, 0.2363], ["V", "2a", 0, 0, 0], ["Bi", "2b", 0, 0, 0.5], ["Bi", "8j", 0.1639, 0.6639, 0.25]], "relaxed_in": "r²SCAN", "starting_structure": "a calculated one, made by putting other elements into a structure from the Materials Project or the Crystallography Open Database and relaxing it with the learned potential PET-OMat"}, "values": {"is_altermagnet": false, "largest_spin_moment_within_a_sphere_μB": 1.77}, "ground_state": {"method": "r²SCAN", "program": "dft", "energy_above_hull_meV_per_atom": 0, "magnetic_order": "antiferromagnetic"}, "notes_on_the_results": {"notes": ["In the calculated order, spins are opposed in all of the V–V pairs at 5.67 Å. The real crystal's pattern can be another.", "It isn't an altermagnet, since a translation takes one spin's atoms to the other's, which makes the two spins' bands the same at every k-point. None of the orders that were searched is one."]}}